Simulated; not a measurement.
{"formula": "Pt", "space_group": "P6_3/mmc", "property": "relaxed structure and formation energy", "method": {"name": "r²SCAN", "program": "dft", "known_error": "On elements in our tests, it missed measured volumes by 1.5% on average. Its competing phases and elements may have used one too. Put on one zero, their energies agreed within 0.13 meV per atom in nine of ten, but about one magnetic run in fifty ended in another state."}, "notes": ["A learned potential took the relaxation's first steps, and DFT finished it. No distortion of lower symmetry was looked for, except any that an order of spins or orbitals brings, so the crystal may be unstable against one.", "The values with spin–orbit coupling rest on a further run, with no atom moved. All the others leave it out.", "The hull is built from a list of measured and predicted phases of these elements, in the same method. Most of those were relaxed by a learned potential and then loosely by DFT, which in a few left the potential's cell as it was.", "In our tests the cohesive energies of 22 transition metals missed by 0.4 eV per atom on average, and a compound carries its elements' errors in proportion.", "The states at the Fermi level are averaged over about 0.1 eV.", "A label such as Pt1 counts that element's sites, in the structure's order.", "The formation energy is relative to fcc Pt."], "values": {"formation_energy_eV_per_atom": 0.035, "energy_above_hull_meV_per_atom": 35, "cohesive_energy_eV_per_atom": 5.65, "band_gap_eV": 0.0, "states_at_fermi_level_per_eV_per_atom": 1.73, "unenhanced_sommerfeld_coefficient_mJ_per_K2_per_mol_of_atoms": 4.08, "density_g_per_cm3": 21.12, "volume_Å3_per_atom": 15.34, "magnetic_order": "none", "formation_energy_with_spin_orbit_eV_per_atom": 0.03, "band_gap_with_spin_orbit_eV": 0.0, "states_at_fermi_level_with_spin_orbit_per_eV_per_atom": 1.65, "dimensions_of_bonding": 3, "is_polar": false, "nearest_neighbours_Å": {"Pt–Pt": 2.76}, "neighbours": {"Pt1": "12 Pt (6 at 2.76 and 6 at 2.82 Å) [cuboctahedron]", "Pt2": "12 Pt (6 at 2.76 and 6 at 2.82 Å) [anticuboctahedron]"}}, "measured": ["Measured on Pt (Fm-3m): Sommerfeld coefficient 6.724 mJ/(K²·mol of atoms).", "Measured on Pt (Fm-3m): Sommerfeld coefficient 6.8 mJ/(K²·mol of atoms) (low-temperature calorimetry).", "Measured on Pt (phase not stated): band gap 0 eV (a metal, no gap).", "Measured on Pt (Fm-3m): band gap 0 eV (a metal, no gap).", "Measured on Pt (fcc, Fm-3m): cohesive energy 564 kJ/mol (0 K).", "Measured on Pt (Fm-3m): cohesive energy 565 kJ/mol (enthalpy of atomization).", "Measured on Pt (Fm-3m): cohesive energy 565.7 kJ/mol (enthalpy of atomisation).", "Measured on Pt (fcc, Fm-3m): density 21.4 g/cm³ (293 K).", "Measured on Pt (fc cubic, Fm-3m): density 21.5 g/cm³ (293 K).", "Measured on Pt (Fm-3m): density 21.4 g/cm³ (at STP).", "Measured on Pt (Fm-3m): volume 15.09 Å³/atom (diffraction).", "Measured on Pt (Fm-3m): volume 15.08 Å³/atom (diffraction)."], "structure": {"cell": {"a": 2.759, "c": 9.31}, "sites": [["Pt", "2a", 0, 0, 0], ["Pt", "2c", "1/3", "2/3", 0.25]], "relaxed_in": "r²SCAN", "before_relaxation": {"source": "a calculated one from the Alexandria database", "space_group": "P6_3/mmc", "cell": {"a": 2.788, "c": 9.35}, "sites": [["Pt", "2a", 0, 0, 0], ["Pt", "2c", "1/3", "2/3", 0.25]]}}, "notes_on_the_results": {"notes": ["Another structure of this formula, a measured one (COD 4334349) in space group Fm-3m, lies 33 meV per atom below the crystal. That structure has a formation energy of 0.002 eV per atom and 15.3 Å³ per atom, and is listed with 1 atom in its primitive cell. On its own mesh of k-points, that structure's gap is zero in r²SCAN.", "No lower state came from starting with parallel or opposed spins."]}, "run_times": {"relaxation_and_ground_state": ["The learned potential PET-MAD, first guess at the structure, which DFT may not use (4 atoms): 11 s on 4 vCPUs (Intel Xeon).", "r²SCAN single point, 7 runs: from 7 s (4 atoms, 676 k-points, light settings) to 20 s (8 atoms, 392 k-points, spin-polarised, light settings) on 4 vCPUs (AMD EPYC), summing to 81 s.", "r²SCAN relaxation (4 atoms, 676 k-points, 5 steps): 10 s on 4 vCPUs (AMD EPYC).", "r²SCAN relaxation (4 atoms, 4,032 k-points, 7 steps): 8 s on 16 vCPUs (AMD EPYC).", "r²SCAN single point with band energies (4 atoms, 980 k-points, bands at 258 k-points): 11 s on 4 vCPUs (AMD EPYC).", "r²SCAN single point with density of states (4 atoms, 3,087 k-points): 13 s on 4 vCPUs (AMD EPYC).", "r²SCAN+SOC single point with density of states (4 atoms, 3,087 k-points): 19 s on 16 vCPUs (AMD EPYC).", "Together these used 16 vCPU-minutes."]}}